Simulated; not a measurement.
{"formula": "Li2Ba2US5", "space_group": "C2/m", "property": "altermagnetism and spin splitting", "method": {"name": "r²SCAN", "program": "dft", "known_error": "Its classing of a given order agreed with a second analysis for all 137 antiferromagnets in our tests, so it is as sure as the calculated order and structure."}, "notes": ["These values belong to the calculated collinear order, which may well not be the real one, and another order would have others.", "The values leave out spin–orbit coupling.", "The remaining notes are on the crystal's structure and ground state.", "A partly filled 5f shell has several states in r²SCAN, and a calculation can end in one that is up to 0.1 eV per atom above the lowest, with another gap and another ranking of the magnetic orders.", "The moments on uranium are the spins alone, without the orbital moment, which opposes the spin and is usually as large or larger. The real moments on uranium, and their order, may be quite different, or they may vanish.", "r²SCAN puts the filled 5f levels of uranium too high and the empty ones too low, so the real gap may be much wider than r²SCAN's.", "With spin–orbit coupling a gap in r²SCAN is usually too narrow, so it needn't be nearer the real one than the gap without.", "r²SCAN can choose the wrong magnetic order, or give one to a crystal that really has none."], "caution": "The crystal's structure or ground state is in some doubt; see the notes after the results.", "structure": {"cell": {"a": 13.725, "b": 4.187, "c": 9.732, "beta": 118.3}, "sites": [["Li", "4i", 0.4287, 0, 0.6754], ["Ba", "4i", 0.1712, 0, 0.7167], ["U", "2a", 0, 0, 0], ["S", "2d", 0, 0.5, 0.5], ["S", "4i", 0.1543, 0, 0.2969], ["S", "4i", 0.395, 0, 0.0651]], "relaxed_in": "r²SCAN", "starting_structure": "a guess, made by putting other elements into another crystal's structure, and relaxing or resizing it with learned potentials"}, "values": {"is_altermagnet": false, "largest_spin_moment_within_a_sphere_μB": 1.91}, "ground_state": {"method": "r²SCAN", "program": "dft", "energy_above_hull_meV_per_atom": 0, "magnetic_order": "antiferromagnetic", "kind_of_order_is_decided_in_this_method": false}, "notes_on_the_results": {"notes": ["In the calculated order, spins are parallel out to 8.37 Å, and opposed in all of the U–U pairs at 9.10 Å and in none at 9.30 Å. The real crystal's pattern can be another.", "It isn't an altermagnet, since a translation takes one spin's atoms to the other's, which makes the two spins' bands the same at every k-point. None of the orders that were searched is one.", "The remaining notes are on the crystal's structure and ground state.", "The magnetic order is undecided, since the lowest states are too close to rank with confidence."]}}